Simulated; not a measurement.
{"formula": "KTlSO4", "space_group": "P2_1/m", "property": "effective masses", "method": {"name": "r²SCAN without spin–orbit coupling or phonons, as the bare bands' conductivity masses, averaged over each edge's carriers at 300 K", "program": "The DFT code and BoltzTraP2 26.3.1"}, "notes": ["A carrier's mass is the harmonic mean over directions.", "The distance to the next band is the least at one k-point, among the states within 0.1 eV of the edge.", "Spin–orbit coupling on its heavy atoms can change the masses markedly.", "Coordinates of k are in the reciprocal axes of the conventional cell.", "The remaining notes are on the crystal's structure and ground state.", "The gap in r²SCAN is typically 20 to 30% too narrow, by our tests.", "With spin–orbit coupling a gap in r²SCAN is usually too narrow, so it needn't be nearer the real one than the gap without."], "caution": "Some of these results are doubtful; see the notes after them.", "structure": {"cell": {"a": 5.721, "b": 5.734, "c": 8.055, "beta": 107.88}, "sites": [["K", "2e", 0.2061, 0.25, 0.0112], ["Tl", "2e", 0.319, 0.25, 0.5633], ["S", "2e", 0.8035, 0.25, 0.2214], ["O", "2e", 0.5995, 0.25, 0.2984], ["O", "2e", 0.7056, 0.25, 0.0278], ["O", "4f", 0.0404, 0.5389, 0.7208]], "relaxed_in": "r²SCAN", "starting_structure": "a calculated one from the Alexandria database"}, "values": {"electron_mass_mₑ": 1.0, "electron_masses_by_direction_mₑ": {"at 17° from [101]": 0.71, "at 3° from [10−1]": 1.0, "along b": 1.9}, "electron_density_of_states_mass_mₑ": 2.0, "effective_density_of_conduction_states_at_300_K_per_cm3": 7e+19, "conduction_bottom_at": "zone-boundary point k = (0, 0, 0.5)", "distance_to_the_next_conduction_band_eV": 0.23, "hole_mass_mₑ": 6.4, "hole_masses_by_direction_mₑ": {"at 8° from [101]": 4.8, "at 12° from [10−1]": 7.0, "along b": 8.6}, "hole_density_of_states_mass_mₑ": 8.1, "effective_density_of_valence_states_at_300_K_per_cm3": 5.8e+20, "valence_top_at": "near k = (0.5, 0.31, 0)", "distance_to_the_next_valence_band_eV": 0.0}, "ground_state": {"method": "r²SCAN", "program": "dft", "energy_above_hull_meV_per_atom": 21, "magnetic_order": "none"}, "notes_on_the_results": {"on_the_method": {"known_error": "We have no test on bands as narrow as its holes', whose masses depend strongly on the functional, and whose real carriers often hop as small polarons."}}, "run_times": {"this_property": ["r²SCAN single point with band energies, 5 runs (14 atoms, 36 k-points): from 5 s (bands at 255 k-points) to 12 s (bands at 320 k-points) on 16 vCPUs, summing to 41 s.", "r²SCAN single point with band energies (14 atoms, 36 k-points, bands at 2 k-points): 13 s on 4 vCPUs (Intel Xeon).", "BoltzTraP2, band interpolation and Boltzmann transport (14 atoms, 9 bands, 569 irreducible k-points): 8 s on 4 vCPUs (Intel Xeon).", "Together these used 12 vCPU-minutes."]}}